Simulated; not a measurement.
{"formula": "C8H12FeK2N12", "space_group": "R-3", "property": "electronic permittivity and Born charges", "method": {"name": "HSE06 perturbation theory, with the ions held, on the structure from r²SCAN+rVV10", "program": "dft", "known_error": "In our tests of HSE06 on 19 crystals without moments, the electronic permittivity was typically 2% from the measured one, and at worst 35% too low, but no tested crystal was molecular or hydrogen-bonded."}, "notes": ["The indices and the reflectance, at normal incidence, hold well below the gap and above the vibrations, and the polarisability is by Clausius and Mossotti's relation. A single permittivity is a mean over directions, and the single index and the reflectance follow from the mean electronic permittivity. The principal indices are listed lowest first, and the birefringence is their spread.", "Tensors have x along a and y in the plane of a and b, and a Born tensor is that of the atom at its site's listed position, with a row for each direction of the field. An element's sites are numbered in the structure's order.", "The structure's stability wasn't tested in HSE06.", "The remaining notes are on the crystal's structure and ground state.", "The gap in r²SCAN+rVV10 is typically 20 to 30% too narrow, by our tests."], "values": {"electronic_permittivity": 2.48, "refractive_index": 1.57, "principal_refractive_indices": [1.51, 1.606, 1.606], "birefringence": 0.096, "reflectance_below_the_gap": 0.05, "electronic_polarisability_Å3_per_formula_unit": 32.5, "electronic_permittivity_tensor": [[2.58, 0, 0], [0, 2.58, 0], [0, 0, 2.28]], "born_charges_e": [{"site": "K", "mean": 1.27, "tensor": [[1.19, -0.05, 0], [0.05, 1.19, 0], [0, 0, 1.44]]}, {"site": "Fe", "mean": -2.12, "tensor": [[-2.12, 0.11, 0], [-0.11, -2.12, 0], [0, 0, -2.12]]}, {"site": "C1", "mean": 1.68, "tensor": [[2.31, 0.04, 0], [-0.04, 2.31, 0], [0, 0, 0.42]]}, {"site": "C2", "mean": 0.68, "tensor": [[0.21, -0.26, 0.2], [-0.16, 1.11, -0.69], [0.13, -0.67, 0.71]]}, {"site": "N1", "mean": -1.18, "tensor": [[-1.14, -0.3, -0.5], [-0.38, -1.31, -0.44], [-0.47, -0.39, -1.08]]}, {"site": "N2", "mean": -1.04, "tensor": [[-0.92, 0.17, 0.01], [0.29, -1.62, -0.08], [0.06, 0.02, -0.57]]}, {"site": "H1", "mean": 0.52, "tensor": [[0.92, -0.24, -0.03], [-0.3, 0.31, -0.02], [0.1, -0.05, 0.32]]}, {"site": "H2", "mean": 0.39, "tensor": [[0.55, -0.16, 0.05], [-0.2, 0.27, 0.01], [0.06, -0.02, 0.35]]}]}, "structure": {"cell": {"a": 8.243, "c": 20.991}, "sites": [["K", "6c", 0, 0, 0.1787], ["Fe", "3a", 0, 0, 0], ["C", "6c", 0, 0, 0.4119], ["C", "18f", 0.0711, 0.2125, 0.9484], ["N", "18f", 0.0083, 0.5616, 0.4183], ["N", "18f", 0.0316, 0.1749, 0.4127], ["H", "18f", 0.0501, 0.5492, 0.0782], ["H", "18f", 0.0741, 0.8, 0.5956]], "relaxed_in": "r²SCAN+rVV10", "starting_structure": "a calculated one from the Materials Cloud three-dimensional crystals database, as copied in the data set Massive Atomic Diversity"}, "ground_state": {"method": "r²SCAN+rVV10", "program": "dft", "energy_above_hull_meV_per_atom": 56, "magnetic_order": "none"}, "run_times": {"this_property": ["HSE06 single point (35 atoms, 9 k-points): 27 s on 16 vCPUs (Intel Xeon).", "HSE06 DFPT permittivity and Born charges with their ground state (35 atoms, 9 k-points, further k-points of its own for the field's response): 90 s on 16 vCPUs (Intel Xeon).", "Together these used 31 vCPU-minutes."]}}